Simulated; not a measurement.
{"material": "amorphous Si₇₉La₂₁ oxynitride with 54% N", "family": "silicate glasses and oxynitrides", "design": {"base": "Si", "second": "La", "second_percent": 21, "third": null, "third_percent": 0, "fourth": null, "fourth_percent": 0, "nitrogen": 54}, "nominal_atomic_percent": {"La": 8.43, "N": 32.33, "O": 27.54, "Si": 31.7}, "method": "One cell of this glass, which learned potentials quenched from the melt and DFT then relaxed. One cell's values scatter about the glass's. Springs kept the hot anions from pairing. So fast a quench leaves more disorder than a real glass has, and the composition may really crystallise or unmix. VASP then calculated the cells in r²SCAN+rVV10 at one k-point, without spin. A cell counts as relaxed if no force is over 0.15 eV/Å. A learned potential proposes how the ions follow a strain or a field, and directions in which it slides are pinned. That can leave one cell's modulus a fifth too high. The moduli are Voigt's averages, an upper bound. Neighbours are counted within 1.32 times the cation's usual distance to its three nearest anions, and their means are over the cations. The mean bond length averages each kind of bond's median. The formation energy is from the elements' crystals and molecules, whose runs had their own cutoff and k-meshes, with no correction. The electrons' responses are plain r²SCAN's. The spectrum is of independent electrons on a finer mesh, with the empty bands raised by HSE06's shift. Tauc's line is fitted where α is 30,000 to 200,000 per cm, and no gap is given where it ends well below the cells' lowest transitions. The index is at 633 nm, from ε∞ in a finite field, with that spectrum's dispersion.", "check_against_measurements": {"summary": "Against measurements on dense films and bulk glasses of oxides and oxynitrides, this method's mean error, and its root-mean-square error in a change, were: density 1% low and 5% (45 cases); Young's modulus 18% low and 21% (29 cases); index 1% high and 3% (34 cases); dielectric constant κ 3% low and 37% (76 cases); Tauc gap 13% low and 23% (31 cases, and 1 with no value). Over amorphous materials of all sorts, they were 1% high and 2% for 50 bond lengths, and 1% high and 13% for 53 coordination numbers. No formation energy or thermal conductivity was compared.", "properties": {"density": {"bar": "met", "least_change_taken_as_resolved": "12%"}, "Young's modulus": {"bar": "missed, with an error in a change of 21% (23% among films), against a bar of 11% and 64% for predicting no change", "least_change_taken_as_resolved": "26%"}, "refractive index": {"bar": "missed, with an error in a change of 4.1% among films, against a bar of 3.5% and 19% for predicting no change", "least_change_taken_as_resolved": "7%"}, "dielectric constant κ": {"bar": "missed, with an error in a change of 37% (45% among films), against a bar of 15% and 90% for predicting no change", "least_change_taken_as_resolved": "45%"}, "Tauc gap": {"bar": "missed, with an error in a change of 23%, against a bar of 9% and 39% for predicting no change", "least_change_taken_as_resolved": "26%"}, "mean bond length": {"bar": "missed, with an error in a change of 2.7% among films, against a bar of 2% and 22% for predicting no change", "least_change_taken_as_resolved": "4%"}, "mean coordination number": {"bar": "missed, with an error in a change of 13% (15% among films), against a bar of 10% and 69% for predicting no change", "least_change_taken_as_resolved": "17%"}}}, "atoms_in_the_cell": {"La": 9, "N": 33, "O": 28, "Si": 32}, "density_g_per_cm3": 3.897, "youngs_modulus_gpa": 120.069, "mean_coordination": 4.78, "mean_bond_length_angstrom": 2.037, "formation_energy_ev_per_atom": -2.071, "static_dielectric_constant": 12.911, "refractive_index": 1.951, "tauc_gap_ev": 4.701, "bulk_modulus_gpa": 99.042, "shear_modulus_gpa": 46.253, "electronic_dielectric_constant": 3.708, "hse06_gap_between_levels_at_gamma_ev": 4.06, "failures": [], "structure_from_the_learned_potential": {"cubic_cell_side_angstrom": 10.947, "positions_angstrom": {"La": [[4.807, 1.749, 0.152], [4.684, 7.85, 6.221], [9.938, 4.51, 10.307], [5.635, 1.239, 4.526], [1.333, 8.632, 9.492], [9.543, 2.223, 4.041], [9.729, 8.612, 1.818], [3.748, 4.721, 4.207], [5.46, 8.729, 1.493]], "N": [[3.425, 10.272, 0.234], [2.981, 2.168, 4.216], [0.562, 0.63, 5.016], [5.833, 4.039, 2.088], [7.211, 1.497, 8.227], [1.771, 0.323, 2.264], [8.336, 7.687, 4.941], [10.53, 10.402, 9.189], [3.312, 9.6, 8.255], [5.341, 10.616, 6.614], [6.118, 6.135, 10.893], [2.68, 8.475, 2.476], [2.086, 6.818, 0.283], [2.636, 9.647, 5.54], [7.125, 2.937, 10.832], [4.521, 8.14, 10.368], [8.338, 5.999, 9.234], [8.386, 4.69, 4.706], [9.552, 2.221, 9.638], [7.669, 8.483, 10.9], [0.903, 1.894, 8.346], [5.873, 6.972, 8.15], [7.935, 9.802, 8.243], [7.345, 4.827, 6.936], [9.1, 6.41, 0.756], [7.546, 1.761, 2.472], [5.777, 10.427, 9.507], [2.898, 1.154, 6.718], [3.523, 5.871, 9.086], [10.119, 5.793, 6.2], [9.492, 3.02, 6.795], [2.038, 5.202, 2.514], [7.909, 0.308, 10.86]], "O": [[0.202, 4.445, 8.14], [0.751, 9.345, 0.794], [7.723, 1.702, 5.461], [9.411, 0.503, 6.86], [9.896, 6.24, 3.246], [4.358, 6.415, 2.039], [2.945, 2.651, 1.608], [3.553, 1.662, 9.347], [3.955, 4.595, 0.277], [0.763, 1.182, 10.884], [8.612, 4.126, 1.989], [1.047, 3.064, 5.901], [0.062, 6.932, 8.685], [0.687, 8.79, 4.301], [7.347, 6.666, 2.635], [2.855, 3.624, 7.801], [10.778, 9.388, 6.742], [4.487, 0.726, 2.486], [5.729, 3.522, 5.008], [6.043, 6.115, 4.789], [4.24, 5.42, 6.442], [1.524, 4.221, 10.887], [5.807, 8.489, 3.977], [1.848, 5.986, 6.951], [3.029, 7.102, 4.636], [9.929, 0.637, 1.938], [0.466, 2.8, 2.001], [7.914, 9.988, 2.321]], "Si": [[2.644, 6.738, 1.858], [6.952, 7.374, 4.099], [10.829, 1.093, 9.501], [4.207, 9.66, 9.738], [7.158, 5.971, 8.122], [8.2, 0.458, 1.605], [9.289, 6.349, 4.795], [1.866, 1.656, 5.395], [2.225, 9.83, 1.361], [2.613, 2.047, 8.147], [9.636, 10.138, 7.788], [7.778, 6.808, 10.644], [5.004, 6.778, 9.593], [6.736, 4.713, 5.309], [0.785, 9.98, 5.502], [2.339, 8.489, 4.196], [3.574, 10.536, 6.857], [8.681, 5.743, 2.214], [8.939, 4.54, 6.352], [0.488, 1.166, 1.499], [5.221, 5.247, 1.114], [7.944, 1.797, 9.887], [6.437, 10.827, 7.938], [0.192, 3.006, 7.314], [7.445, 9.823, 9.937], [2.686, 5.427, 10.524], [1.765, 3.834, 1.577], [0.319, 5.964, 7.467], [3.162, 5.183, 7.581], [8.353, 1.708, 6.966], [3.02, 1.402, 2.738], [7.209, 3.206, 1.569]]}}, "structure_relaxed_by_dft": {"cubic_cell_side_angstrom": 10.924, "positions_angstrom": {"La": [[4.819, 1.745, 0.148], [4.657, 7.819, 6.203], [9.915, 4.479, 10.309], [5.626, 1.215, 4.535], [1.346, 8.612, 9.475], [9.56, 2.216, 4.063], [9.71, 8.606, 1.836], [3.748, 4.712, 4.164], [5.448, 8.689, 1.496]], "N": [[3.416, 10.262, 0.229], [2.977, 2.171, 4.199], [0.553, 0.634, 4.991], [5.823, 4.043, 2.1], [7.189, 1.493, 8.217], [1.774, 0.316, 2.271], [8.321, 7.691, 4.941], [10.515, 10.37, 9.159], [3.302, 9.59, 8.235], [5.327, 10.579, 6.592], [6.105, 6.136, 10.87], [2.689, 8.454, 2.463], [2.077, 6.796, 0.278], [2.623, 9.623, 5.514], [7.12, 2.949, 10.823], [4.482, 8.126, 10.329], [8.321, 5.98, 9.209], [8.379, 4.698, 4.701], [9.535, 2.208, 9.617], [7.653, 8.467, 10.892], [0.908, 1.892, 8.334], [5.864, 6.959, 8.125], [7.92, 9.772, 8.229], [7.311, 4.792, 6.927], [9.088, 6.391, 0.744], [7.538, 1.76, 2.481], [5.768, 10.396, 9.485], [2.895, 1.155, 6.69], [3.524, 5.857, 9.06], [10.101, 5.793, 6.196], [9.471, 3.017, 6.793], [2.01, 5.187, 2.503], [7.877, 0.311, 10.853]], "O": [[0.196, 4.448, 8.136], [0.749, 9.323, 0.799], [7.706, 1.695, 5.45], [9.393, 0.507, 6.856], [9.887, 6.259, 3.241], [4.34, 6.389, 2.043], [2.939, 2.648, 1.6], [3.574, 1.648, 9.309], [3.958, 4.58, 0.264], [0.758, 1.164, 10.866], [8.601, 4.129, 2.004], [1.029, 3.062, 5.875], [0.053, 6.937, 8.678], [0.673, 8.769, 4.26], [7.33, 6.683, 2.622], [2.83, 3.62, 7.771], [10.741, 9.356, 6.7], [4.496, 0.723, 2.469], [5.716, 3.51, 4.984], [6.038, 6.117, 4.783], [4.238, 5.4, 6.414], [1.519, 4.197, 10.857], [5.777, 8.488, 3.967], [1.848, 5.995, 6.945], [3.006, 7.071, 4.617], [9.91, 0.598, 1.952], [0.452, 2.779, 2.0], [7.88, 9.958, 2.336]], "Si": [[2.626, 6.718, 1.854], [6.941, 7.388, 4.096], [10.81, 1.079, 9.475], [4.196, 9.652, 9.714], [7.139, 5.947, 8.102], [8.179, 0.455, 1.618], [9.278, 6.359, 4.794], [1.861, 1.658, 5.373], [2.228, 9.808, 1.362], [2.614, 2.042, 8.125], [9.613, 10.102, 7.765], [7.77, 6.798, 10.618], [4.997, 6.772, 9.569], [6.721, 4.702, 5.295], [0.776, 9.957, 5.471], [2.33, 8.467, 4.174], [3.565, 10.516, 6.836], [8.668, 5.751, 2.21], [8.92, 4.54, 6.351], [0.486, 1.139, 1.504], [5.218, 5.235, 1.11], [7.924, 1.798, 9.872], [6.421, 10.795, 7.915], [0.193, 3.006, 7.308], [7.433, 9.8, 9.923], [2.684, 5.408, 10.495], [1.745, 3.816, 1.575], [0.314, 5.967, 7.46], [3.158, 5.172, 7.557], [8.332, 1.711, 6.961], [3.023, 1.396, 2.726], [7.202, 3.207, 1.589]]}}, "run_times": ["melt and quench on the learned potential PET-MAD-S 1.6 (with VASP's single points, to correct its pressure), 6 runs (97 to 102 atoms): 6,285 to 7,757 s each on 4 vCPUs (AMD EPYC).", "r²SCAN+rVV10 relaxation in VASP, 6 runs (97 to 102 atoms): 226 to 624 s each on 16 vCPUs (AMD EPYC, Intel Xeon).", "r²SCAN response to a field in VASP, 4 runs (100 to 102 atoms): 918 to 2,164 s each on 16 vCPUs (AMD EPYC, Intel Xeon).", "r²SCAN+rVV10 force constants in VASP, 4 runs (100 to 102 atoms): 575 to 1,134 s each on 16 vCPUs (AMD EPYC).", "r²SCAN+rVV10 elastic constants in VASP, 6 runs (97 to 102 atoms): 814 to 1,515 s each on 16 vCPUs (AMD EPYC, Intel Xeon).", "HSE06 levels in VASP, 4 runs (100 to 102 atoms): 150 to 223 s each on 16 vCPUs (AMD EPYC, Intel Xeon).", "r²SCAN optical spectrum in VASP, 4 runs (100 to 102 atoms): 575 to 1,133 s each on 16 vCPUs (AMD EPYC, Intel Xeon)."]}